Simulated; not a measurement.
{"title": "Diffusion of Cu through ZrN, by N vacancies", "series": ["Cu in conducting nitrides, on a non-metal's site", "Guests in ZrN, on the N site"], "method": "Plane-wave PAW DFT in our DFT code, in a neutral periodic cell of the ideal crystal, of fixed size, at 0 K, with no zero-point energy or spin–orbit coupling. The learned potential PET-OMat-S 1.0 proposed starting structures, and gives none of the values. r²SCAN relaxed them with quicker settings: a 2×2×2 k-mesh, a smearing of 0.2 eV, coarser grids, larger cores for a host's late metals, and plane waves that fade out around 390 eV. r²SCAN's energies are single points at those structures, on a 6×6×6 mesh (interpolated from a coarser one) with that cutoff at 510 eV and a search for lower electronic and magnetic states, and are extrapolated from a smearing of 0.1 eV to none. PBEsol, RPBE and optB86b-vdW gave single points on the coarse mesh, with spin only where r²SCAN has moments and with those structures stretched to each one's own lattice, and take r²SCAN's correction for the mesh. HSE06 did likewise at r²SCAN's lattice, for r²SCAN's lowest form and highest saddle alone, though a hybrid on so coarse a mesh is unreliable in a conductor. As a second code, VASP repeated r²SCAN's single points on the coarse mesh, at 600 eV and with its own PAW datasets, and takes the same correction. It's left out where its run seems to have lost the guest's moment, or didn't converge.", "search": "The potential found 5 forms and tried 50 paths between them. r²SCAN then made 7 relaxations, screened the saddles that could matter by single points, and made 3 climbing-image elastic bands, from bent starts. No saddle's vibrations were calculated. The search allows one vacancy, within 5.9 Å of the guest, and at most one host atom on a wrong site, so it leaves out clusters of vacancies. This is diffusion through the perfect lattice, while in a real film grain boundaries are often much faster.", "definitions": "The migration barrier is the highest saddle of the lowest path found on which the guest can travel without end, over the defect's lowest form. The pair has to travel as a whole, so the vacancy must also get round the guest, or leave it and come back. A binding energy is positive where the two attract. The activation energies are the highest saddle over the lone guest on its site, with and without the cost of making the vacancy, and hold at low temperature while few guests are paired. But where a vacancy costs less than the binding energy, most guests on these sites are paired in equilibrium, so the one with equilibrium vacancies counts from the pair, and equals the migration barrier. Clusters aren't allowed for. A guest that prefers another sort of site has to pay that difference too. A removed host atom goes to a reservoir at either of two limits. Each is where the host meets that pure element (hexagonal close-packed Zr; N₂ gas) or, if that comes first, where the other element's vacancies cost nothing. Each method has its own limits, which are named as in r²SCAN. These are outer bounds, which ignore antisites, the host's other compounds and any that the guest would form. A relaxation volume is by how much the defect would swell a free crystal, and directions are on the conventional cell's three axes.", "known_errors": "Against measurements, the main method's activation energies with equilibrium vacancies, taken at a pure element's chemical potential or midway between the two and not at these records' narrower limits, were 51% off on average (2.25 eV, and at worst 101% too high, for Mo in MoSi₂) for 10 cases in TiC, ZrC, NbC, NiAl, MoSi₂, TiSi₂, CoSi₂ and TiN, and 9 were too high. That misses our mark for the values. The other functionals erred alike. The cell's size and the search's limits explain a part. The rest, which wasn't tested, is probably that real samples are off stoichiometry, and diffuse by clusters of defects or along boundaries. So diffusion in a real film may be many decades faster. The barrier wasn't checked apart from the other terms. In tests, a final mesh 1.6 times as dense moved 9 barriers by 0.01 eV on average (0.4% of their size, and 0.03 eV at most), and 21 vacancies' formation energies by 0.03 eV on average (1.4% of their size, and 0.13 eV at most). Cells of twice the size moved 14 barriers by 0.09 eV on average (3.0% of their size, and 0.39 eV at most), and 12 vacancies' formation energies by 0.07 eV on average (2.3% of their size, and 0.29 eV at most). VASP in our DFT code's place moved 7 barriers by 0.01 eV on average (0.3% of their size, and 0.02 eV at most), and 4 vacancies' formation energies by 0.01 eV on average (0.3% of their size, and 0.02 eV at most). The search can miss a lower path or form. Of 53 routes that a test searched again, twice as hard and with other potentials, 4 ended with a saddle or a resting form over 0.1 eV lower, and 2 with one that much higher, by up to 23% of the barrier. Binding energies are less sure in proportion. The denser mesh moved 7 of them by 0.03 eV on average (9% of their size, and 0.06 eV at most), and the larger cells moved 10 by 0.04 eV (10%, and 0.14 eV at most).", "host": {"name": "ZrN", "structure": "rock salt", "space_group": "Fm-3m (225)", "r²SCAN lattice constants, Å": [4.586, 4.586, 4.586], "r²SCAN bulk modulus, GPa": 262, "supercell": "128 sites, at least 12.97 Å from their images", "formation energy, eV per atom": {"r²SCAN": -1.94, "PBEsol": -1.94, "RPBE": -1.54, "optB86b-vdW": -1.95, "r²SCAN in VASP": -1.95}, "r²SCAN mean Bader charges, e": {"Zr": 1.98, "N": -1.98}, "r²SCAN chemical potentials, in eV from the pure elements'": {"Zr-rich (where N vacancies cost nothing)": {"Zr": -0.4, "N": -3.48}, "N-rich (where Zr vacancies cost nothing)": {"Zr": -2.62, "N": -1.26}}}, "values": {"migration barrier, eV": {"r²SCAN": 3.12, "PBEsol": 3.06, "RPBE": 2.81, "optB86b-vdW": 3.09, "HSE06": 2.99, "r²SCAN in VASP": 3.12}, "vacancy's formation energy, eV": {"against pure N": {"r²SCAN": 3.48, "PBEsol": 3.4, "RPBE": 2.63, "optB86b-vdW": 3.5, "r²SCAN in VASP": 3.49}, "Zr-rich (where N vacancies cost nothing)": {"r²SCAN": 0.0, "PBEsol": 0.0, "RPBE": 0.0, "optB86b-vdW": 0.0, "r²SCAN in VASP": 0.0}, "N-rich (where Zr vacancies cost nothing)": {"r²SCAN": 2.22, "PBEsol": 2.97, "RPBE": 1.97, "optB86b-vdW": 2.82, "r²SCAN in VASP": 2.22}}, "activation energy with equilibrium vacancies, eV": {"Zr-rich (where N vacancies cost nothing)": {"r²SCAN": 3.12, "PBEsol": 3.06, "RPBE": 2.81, "optB86b-vdW": 3.09, "r²SCAN in VASP": 3.12}, "N-rich (where Zr vacancies cost nothing)": {"r²SCAN": 5.23, "PBEsol": 5.95, "RPBE": 4.7, "optB86b-vdW": 5.82, "r²SCAN in VASP": 5.23}}, "binding energy of the lowest pair, eV": {"r²SCAN": 0.11, "PBEsol": 0.08, "RPBE": 0.08, "optB86b-vdW": 0.09, "r²SCAN in VASP": 0.11}, "activation energy at a fixed concentration of vacancies, eV": {"r²SCAN": 3.01, "PBEsol": 2.98, "RPBE": 2.73, "optB86b-vdW": 3.0, "r²SCAN in VASP": 3.01}, "r²SCAN binding energy of a pair 5.62 Å apart, eV": 0.04, "the path's highest hop that moves the guest": {"in which": "the guest moves 3.11 Å", "its top over the lowest pair, eV": {"r²SCAN": 3.01, "PBEsol": 2.87, "RPBE": 2.76, "optB86b-vdW": 2.9, "r²SCAN in VASP": 3.03}}, "directions": "That barrier is for travel in all three dimensions.", "agreement": "r²SCAN, PBEsol, RPBE and optB86b-vdW put the migration barrier from 2.81 to 3.12 eV, a spread of 10% of r²SCAN's value."}, "rates": {"about": "Each is log₁₀ of a rate in s⁻¹, as ν exp(−E/kT) with that functional's energy. ν is 16 THz, the frequency in a sine-shaped well of the limiting hop's r²SCAN height, length and mass. That leaves out the entropy and the number of equivalent hops, which can add two or more decades, and an error of 0.1 eV is 0.75 decades at 400 °C.", "one pair's passages over the highest saddle": {"100 °C": {"r²SCAN": -28.9, "PBEsol": -28.1, "RPBE": -24.8, "optB86b-vdW": -28.5}, "400 °C": {"r²SCAN": -10.1, "PBEsol": -9.7, "RPBE": -7.8, "optB86b-vdW": -9.9}, "800 °C": {"r²SCAN": -1.4, "PBEsol": -1.2, "RPBE": 0.0, "optB86b-vdW": -1.3}}}, "the lowest form, in r²SCAN": {"form": "The guest is on a site of N, 0.01 Å from its centre. Empty site: N (4.6 Å from the guest).", "guest's nearest atoms' distances, Å": {"Zr": [2.41, 2.42, 2.42, 2.42, 2.42, 2.44]}, "guest's Bader charge, e": -1.66, "guest's Bader volume, Å³": 17.2, "guest's moment, μB": 0.0, "relaxation volume, Å³": 10.8, "atoms around the guest (x y z from it, Å)": "Zr 2.41 0.00 0.00; Zr -0.01 -2.42 0.00; Zr -0.02 0.00 -2.42; Zr -0.01 0.00 2.42; Zr -0.01 2.42 0.00; Zr -2.44 0.00 0.00; N 2.30 0.00 -2.32; N 2.30 -2.32 0.00; N 2.30 2.32 0.00; N 2.30 0.00 2.32; N -0.01 -2.31 -2.31; N -0.01 2.32 -2.32; N -0.01 -2.32 2.32; N -0.01 2.32 2.32; N -2.33 0.00 -2.32; N -2.33 -2.32 0.00; N -2.33 2.33 0.00; N -2.33 0.00 2.33"}, "the highest saddle, in r²SCAN": {"on a hop in which": "an atom of N moves 1.99 Å", "that atom's nearest atoms' distances, Å": {"Cu": [1.99], "Zr": [2.01, 2.07, 2.11]}, "guest's nearest atoms' distances, Å": {"N": [1.99], "Zr": [2.41, 2.46, 2.47, 2.47, 2.48, 2.49]}, "guest's Bader charge, e": -1.27, "guest's Bader volume, Å³": 15.9, "guest's moment, μB": 0.0, "relaxation volume, Å³": 17.0, "atoms around the guest (x y z from it, Å)": "N 1.32 0.54 1.39; Zr -0.01 2.40 -0.12; Zr -0.09 -2.46 -0.12; Zr -2.46 -0.01 -0.10; Zr 2.46 -0.02 -0.24; Zr -0.26 -0.10 2.46; Zr -0.07 -0.02 -2.49; N 2.24 -2.32 -0.11; N -0.10 -2.34 2.23; N -2.39 2.29 -0.11; N 2.32 2.38 -0.20; N -0.06 2.30 -2.41; N -2.47 -0.05 2.24; N -2.39 -2.34 -0.10; N 2.27 -0.03 -2.47; N -0.06 -2.33 -2.42; N -2.37 -0.02 -2.40"}, "path": {"about": "Energies here are r²SCAN's with the quicker settings, over form A, which is the lowest with the final ones. These hops can be repeated without end, and each round advances the guest by 1.62 Å along [1 0 1] on average.", "forms": {"A": {"energy, eV": 0.0, "form": "The guest is on a site of N, 0.01 Å from its centre. Empty site: N (4.6 Å from the guest)."}, "B": {"energy, eV": 0.11, "form": "The guest is on a site of N, 0.07 Å from its centre. Empty site: N (3.2 Å from the guest)."}, "C": {"energy, eV": 2.64, "form": "The guest is on a site of N, 0.02 Å from its centre. Empty or shared sites: N (3.2 Å from the guest), N (3.2 Å from the guest). An atom of N lies off the sites, 1.91 Å from the guest."}}, "hops": [{"from": "B", "to": "C", "in which": "an atom of N moves 1.99 Å", "top, eV": 3.11}, {"from": "C", "to": "B", "in which": "an atom of N moves 1.99 Å", "top, eV": 3.11}, {"from": "B", "to": "B", "in which": "the guest moves 3.11 Å", "top, eV": 3.04}]}, "run_times": ["r²SCAN relaxation of the perfect supercell, in our DFT code (128 atoms): 57 s on 16 vCPUs (AMD EPYC).", "r²SCAN single points at the full cutoff, on the fine mesh with a search for lower electronic states, and on the coarse mesh, in our DFT code, 7 runs (127 to 128 atoms): 750 to 2,990 s each on 16 vCPUs (AMD EPYC, Intel Xeon).", "single points in PBEsol, RPBE, optB86b-vdW, in our DFT code, 4 runs (127 to 128 atoms): 121 to 673 s each on 8 vCPUs (AMD EPYC).", "relaxations of a reference crystal or molecule in each functional, in our DFT code, 8 runs (1 to 2 atoms): 6 to 15 s each on 8 vCPUs (AMD EPYC).", "a search for forms and paths with the learned potential PET-OMat-S 1.0, which only proposes structures (127 atoms): 742 s on 8 vCPUs (AMD EPYC).", "a stretch of the search for the lowest path, which is many r²SCAN relaxations and elastic bands, in our DFT code (127 atoms): 1,038 s on 16 vCPUs (AMD EPYC).", "single points in HSE06, in our DFT code (127 atoms): 56 s on one H200.", "a search for single sites' forms with the learned potential PET-OMat-S 1.0, which only proposes structures, 2 runs (127 to 128 atoms): 49 to 353 s each on 4 vCPUs (AMD EPYC).", "r²SCAN relaxations of one site, in our DFT code, 2 runs (127 to 128 atoms): 57 to 76 s each on 8 vCPUs (AMD EPYC)."]}